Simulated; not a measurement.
{"material": "LaCu2Si2", "space_group": "I4/mmm (139)", "method": "Plane-wave PAW DFT in our DFT code, on a perfect, fully ordered crystal, which may really be disordered, or stable only at another pressure or temperature. The main method, r²SCAN, relaxed it at 0 K within its space group, and searched its primitive cell for a lower electronic or magnetic state. Its Fermi surface is in r²SCAN, PBEsol, LAK (the meta-GGA of Lebeda, Aschebrock and Kümmel), HSE06 and r²SCAN with spin–orbit coupling, all from that structure and any moments, with no further search. Spin–orbit coupling is left out unless it's named. The interpolated bands were cut into sheets at a row of energies, for a thermal mean at 295 K, and Chambers's formula was summed over the electrons' semiclassical orbits on them, without magnetic breakdown. Except in any section on phonons, the scattering isn't calculated. Every state is assumed to have either the same mean free path λ or the same relaxation time, whose size then cancels from the weak-field Hall coefficient. In HSE06 the sheets are the program's coarser ones, since the run with the usual ones failed. The Hall tensors for assumed scattering in HSE06, at 295 K, and any bands' parts of them, come instead from further runs, in which our own code summed the weak-field limit of Chambers's formula over the sheets' triangles, with no orbits. Those sheets were cut at the usual accuracy, though in HSE06 without the program's optional refinement.", "definitions": "The Hall tensor R is that of E = (R B) × J, and is negative for electrons. Its mean is a third of its trace. The Hall density is 1/|eR|, from that mean, and counts the carriers only for a single round pocket. ρλ is the resistivity times an equal path, and its mean is that of the mean conductivity. The Hall mobility is the size of the mean R over the mean resistivity, so in an anisotropic metal it mixes directions. It's left out where the anisotropy is extreme, or puts it above the mobility for every choice of axes. The ballistic conductance is per area of the named plane. x lies along a, y in the plane of a and b, and z at right angles to both.", "tests": "Our tests, as shares of a Hall tensor's largest component (or of 0.5e-10 m³/C, if that is more), for assumed scattering: in the main method, finer meshes and sheets moved about 4,000 metals' tensors at 0 K by a median 0.3%, about one in 100 by over 10%, and the worst by 56%. Our own sum over the triangles stands in for the orbits where the usual sheets failed, where ρλ differs over tenfold between directions, or where the tensors at 0 and 295 K lie very far apart. In PBEsol, VASP with BoltzTraP2 repeated 131 cells of up to 8 atoms within a median 2.5% for equal paths and 5% for equal times, though a tenth were over about 20% off, and the worst 73%. The finer settings moved the mean transverse magnetoresistance at 100 T nm by a median 0.3% of itself and up to 20%, where it's over 0.001%. HSE06's k-mesh is twice as coarse as the others', and neither it nor the phonons' meshes were tested.", "lab_check": "Our Hall coefficients missed their lab check, which was fixed beforehand for equal paths. In 15 nonmagnetic compounds at room temperature, two of them silicides and none an aluminide, the main method's differed from the measured ones by a median 59%, with one sign wrong, and 5 of 14 elements' signs were wrong too. For equal times the compounds' differed by 57%, with no sign wrong. With the phonons' own scattering they differed by 39%, with no sign wrong, in the 14 that gave a value. Most of the measurements are of films or were read off figures, and three doubtful ones were left out. Other studies of three of our worst misses, which we looked for only afterwards, differ from those used by up to tenfold and lie nearer to ours, so these figures may overstate our errors up to twofold.", "series": ["Crystals in I4/mmm with 2 Cu, 2 Si and 1 X in the primitive cell: Hall coefficients", "Crystals in I4/mmm with 1 La, 2 Si and 2 X in the primitive cell: Hall coefficients"], "with_the_phonons'_scattering": "Its phonons weren't calculated, so its stability is unchecked too.", "Hall_coefficient_at_295_K_for_assumed_scattering_1e-10_m3_C": {"r²SCAN": {"equal_mean_free_paths": {"field along a": 4.12, "field along c": 1.9, "mean": 3.38}, "equal_relaxation_times": {"field along a": 3.18, "field along c": 1.08, "mean": 2.48}}, "PBEsol": {"equal_mean_free_paths": {"field along a": 4.05, "field along c": 1.98, "mean": 3.36}, "equal_relaxation_times": {"field along a": 3.24, "field along c": 1.23, "mean": 2.57}}, "LAK": {"equal_mean_free_paths": {"field along a": 4.09, "field along c": 1.87, "mean": 3.35}, "equal_relaxation_times": {"field along a": 3.16, "field along c": 1.08, "mean": 2.47}}, "HSE06": {"equal_mean_free_paths": {"field along a": 4.24, "field along c": 1.76, "mean": 3.41}, "equal_relaxation_times": {"field along a": 3.28, "field along c": 0.976, "mean": 2.51}}, "r²SCAN with spin–orbit coupling": {"equal_mean_free_paths": {"field along a": 4.12, "field along c": 1.9, "mean": 3.38}, "equal_relaxation_times": {"field along a": 3.19, "field along c": 1.09, "mean": 2.49}}}, "its_mean_for_equal_paths": {"sign": "All 5 methods with a value have it positive, though they share that assumption.", "range_across_methods_1e-10_m3_C": 0.06, "as_percent_of_their_mean_size": 1.8}, "from_that_mean": {"r²SCAN": {"sign": "as of holes", "Hall_density_1e22_per_cm3": 1.85, "Hall_density_per_atom": 0.315, "Hall_mobility_for_each_nm_of_path_cm2_V_s": 2.21}, "PBEsol": {"sign": "as of holes", "Hall_density_1e22_per_cm3": 1.86, "Hall_density_per_atom": 0.316, "Hall_mobility_for_each_nm_of_path_cm2_V_s": 2.22}, "LAK": {"sign": "as of holes", "Hall_density_1e22_per_cm3": 1.86, "Hall_density_per_atom": 0.317, "Hall_mobility_for_each_nm_of_path_cm2_V_s": 2.16}, "HSE06": {"sign": "as of holes", "Hall_density_1e22_per_cm3": 1.83, "Hall_density_per_atom": 0.312, "Hall_mobility_for_each_nm_of_path_cm2_V_s": 2.24}, "r²SCAN with spin–orbit coupling": {"sign": "as of holes", "Hall_density_1e22_per_cm3": 1.85, "Hall_density_per_atom": 0.314, "Hall_mobility_for_each_nm_of_path_cm2_V_s": 2.21}}, "by_band_in_r²SCAN_for_equal_paths": {"about": "The bands near the Fermi level, upwards in energy, but for those with next to no part. Two that a screw axis sticks together on a face of the zone count as one.", "bands": [{"percent_of_the_conductivity": 2.7, "part_of_the_mean_Hall_coefficient_1e-10_m3_C": 0.843}, {"percent_of_the_conductivity": 40.6, "part_of_the_mean_Hall_coefficient_1e-10_m3_C": 2.2}, {"percent_of_the_conductivity": 56.7, "part_of_the_mean_Hall_coefficient_1e-10_m3_C": 0.341}]}, "magnetoresistance": {"about": "The rise of the resistivity in a field, in % and to no finer than 0.001, for equal paths. It depends only on the field times the path. A mean is over fields and currents along x, y and z. These values have no lab check.", "transverse_mean": {"r²SCAN": {"100 T nm": 0.77, "1000 T nm": 25.0}, "PBEsol": {"100 T nm": 0.81, "1000 T nm": 25.0}, "LAK": {"100 T nm": 0.71, "1000 T nm": 24.0}, "HSE06": {"100 T nm": 0.87, "1000 T nm": 25.0}, "r²SCAN with spin–orbit coupling": {"100 T nm": 0.76, "1000 T nm": 24.0}}, "longitudinal_mean": {"r²SCAN": {"100 T nm": 0.54, "1000 T nm": 20.0}, "PBEsol": {"100 T nm": 0.57, "1000 T nm": 20.0}, "LAK": {"100 T nm": 0.49, "1000 T nm": 19.0}, "HSE06": {"100 T nm": 0.62, "1000 T nm": 20.0}, "r²SCAN with spin–orbit coupling": {"100 T nm": 0.54, "1000 T nm": 20.0}}, "in_r²SCAN_at_100_T_nm": {"field along x": {"current along x": 0.64, "current along y": 0.82, "current along z": 1.1}, "field along y": {"current along x": 0.82, "current along y": 0.64, "current along z": 1.1}, "field along z": {"current along x": 0.33, "current along y": 0.33, "current along z": 0.34}}}, "Fermi_surface": {"r²SCAN": {"rho_lambda_1e-16_ohm_m2": {"along a": 16.4, "along c": 13.5, "mean": 15.3}, "mean_speed_1e5_m_s": 7.83, "ballistic_conductance_1e15_S_m2": {"(001)": 0.505, "(100)": 0.48, "(110)": 0.453, "(101)": 0.488, "(111)": 0.464}}, "PBEsol": {"rho_lambda_1e-16_ohm_m2": {"along a": 16.2, "along c": 13.4, "mean": 15.1}, "mean_speed_1e5_m_s": 7.48, "ballistic_conductance_1e15_S_m2": {"(001)": 0.511, "(100)": 0.486, "(110)": 0.46, "(101)": 0.493, "(111)": 0.469}}, "LAK": {"rho_lambda_1e-16_ohm_m2": {"along a": 16.5, "along c": 13.9, "mean": 15.5}, "mean_speed_1e5_m_s": 7.85, "ballistic_conductance_1e15_S_m2": {"(001)": 0.493, "(100)": 0.477, "(110)": 0.449, "(101)": 0.482, "(111)": 0.458}}, "HSE06": {"rho_lambda_1e-16_ohm_m2": {"along a": 16.3, "along c": 13.5, "mean": 15.2}, "mean_speed_1e5_m_s": 9.23, "ballistic_conductance_1e15_S_m2": {"(001)": 0.503, "(100)": 0.482, "(110)": 0.454, "(101)": 0.489, "(111)": 0.465}}, "r²SCAN with spin–orbit coupling": {"rho_lambda_1e-16_ohm_m2": {"along a": 16.4, "along c": 13.5, "mean": 15.3}, "mean_speed_1e5_m_s": 7.82, "ballistic_conductance_1e15_S_m2": {"(001)": 0.505, "(100)": 0.48, "(110)": 0.453, "(101)": 0.488, "(111)": 0.464}}}, "at_0_K": {"Hall_coefficient_1e-10_m3_C": {"r²SCAN": {"equal_mean_free_paths": {"field along a": 4.3, "field along c": 1.89, "mean": 3.5}, "equal_relaxation_times": {"field along a": 3.17, "field along c": 1.1, "mean": 2.48}}}, "largest_change_of_a_component_with_finer_meshes_and_sheets_in_r²SCAN": {"equal_mean_free_paths": {"1e-10_m3_C": 0.005, "percent_of_the_largest_component": 0.1}, "equal_relaxation_times": {"1e-10_m3_C": 0.004, "percent_of_the_largest_component": 0.1}}}, "copper_calculated_likewise": {"Hall_coefficient_at_295_K_1e-10_m3_C": {"with_the_phonons'_scattering": {"r²SCAN": -0.399, "PBEsol": -0.389, "RPBE": -0.477}, "equal_mean_free_paths": {"r²SCAN": -0.357, "PBEsol": -0.358, "LAK": -0.35, "HSE06": -0.375}, "equal_relaxation_times": {"r²SCAN": -0.452, "PBEsol": -0.453, "LAK": -0.444, "HSE06": -0.472}}, "transverse_magnetoresistance_at_100_T_nm_percent": {"r²SCAN": 0.027, "PBEsol": 0.027, "LAK": 0.027, "HSE06": 0.028}}, "structure_in_r²SCAN": {"conventional_cell": {"lengths_A": [4.1509, 4.1509, 9.8859], "angles_deg": [90.0, 90.0, 90.0]}, "primitive_vectors_A": [[-2.0754, 2.0754, 4.943], [2.0754, -2.0754, 4.943], [2.0754, 2.0754, -4.943]], "fractional_sites": [["La", 0.0, 0.0, 0.0], ["Cu", 0.75, 0.25, 0.5], ["Cu", 0.25, 0.75, 0.5], ["Si", 0.3765, 0.3765, 0.0], ["Si", 0.6235, 0.6235, 0.0]]}, "run_times": ["r²SCAN relaxation of the crystal, with a search for lower electronic states, in our DFT code (5 atoms): 200 s on 32 vCPUs (AMD EPYC).", "r²SCAN Fermi sheets at 295 K, with their orbits in a magnetic field, in our DFT code (5 atoms): 149 s on 16 vCPUs (Intel Xeon).", "r²SCAN Fermi sheets at 0 K, with their orbits in a magnetic field, in our DFT code, 2 runs (5 atoms): 36 to 57 s each on 16 vCPUs (AMD EPYC, Intel Xeon).", "PBEsol Fermi sheets at 295 K, with their orbits in a magnetic field, in our DFT code (5 atoms): 99 s on 16 vCPUs (AMD EPYC).", "LAK Fermi sheets at 295 K, with their orbits in a magnetic field, in our DFT code (5 atoms): 122 s on 16 vCPUs (AMD EPYC).", "HSE06 Fermi sheets at 295 K, with their orbits in a magnetic field, in our DFT code, in which at least one calculation stopped for want of memory: 148 s on 16 vCPUs (Intel Xeon).", "HSE06 Fermi sheets at 295 K, with their orbits in a magnetic field, in our DFT code (5 atoms): 55 s on 16 vCPUs (AMD EPYC).", "r²SCAN with spin–orbit coupling Fermi sheets at 295 K, with their orbits in a magnetic field, in our DFT code (5 atoms): 353 s on 16 vCPUs (Intel Xeon).", "HSE06 Fermi sheets at 295 K, for the sum over their triangles, in our DFT code (5 atoms): 128 s on 16 vCPUs (Intel Xeon)."]}